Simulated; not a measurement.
{"formula": "La3Ti2O4N3", "space_group": "I-4m2", "property": "band gap under pressure", "method": {"name": "r²SCAN, from cells of slightly less and more volume with the shape and atoms relaxed, at 0 K", "program": "dft", "known_error": "In our tests of r²SCAN on nine mostly stiff crystals without moments, the gap's dE/d ln V was on average 1.0 eV from the measured one and its dE/dP 7 meV per GPa, though a soft crystal's error per GPa can be many times that."}, "notes": ["The remaining notes are on the crystal's structure and ground state.", "The gap in r²SCAN is typically 20 to 30% too narrow, by our tests."], "caution": "Some of these results are doubtful; see the notes after them.", "values": {"gap_slope_with_pressure_meV_per_GPa": -4.3, "gap_slope_with_log_volume_eV": 0.79, "least_direct_gap_slope_with_log_volume_eV": 0.79, "hydrostatic_bulk_modulus_GPa": 185}, "structure": {"cell": {"a": 3.929, "c": 20.71}, "sites": [["La", "2a", 0, 0, 0], ["La", "4e", 0, 0, 0.182], ["Ti", "4e", 0, 0, 0.4072], ["O", "4e", 0, 0, 0.2958], ["O", "4f", 0, 0.5, 0.1043], ["N", "2b", 0, 0, 0.5], ["N", "4f", 0, 0.5, 0.5995]], "relaxed_in": "r²SCAN", "starting_structure": "a calculated one from the Materials Project"}, "ground_state": {"method": "r²SCAN", "program": "dft", "energy_above_hull_meV_per_atom": 30, "band_gap_eV": 1.39, "magnetic_order": "none"}, "notes_on_the_results": {"notes": ["With 2% less and more volume (steps of 0.02 in ln V), and the shape and atoms relaxed, the pressure changes by +3.86 and −3.54 GPa, which is a bulk modulus of 185 GPa. Each 1% of volume changes a by 0.32% and c by 0.36%.", "The r²SCAN gap changes by −16 meV when squeezed and by +15 meV when stretched, so dE/d ln V is 0.79 eV and dE/dP is −4.3 meV per GPa.", "The gap stays direct, so the least direct gap has nearly the same slope.", "A slope of under 1 eV in the volume is within the method's error, so even its sign is unsure."]}, "run_times": {"this_property": ["r²SCAN relaxation in a fixed cell, 5 runs (12 atoms, 256 k-points): from 11 s (4 steps) to 23 s (7 steps) on 16 vCPUs (AMD EPYC), summing to 78 s.", "r²SCAN single point with band energies, 3 runs (12 atoms, 64 k-points, bands at 29 k-points): 10 to 11 s each on 4 vCPUs (AMD EPYC), summing to 32 s.", "Together these used 23 vCPU-minutes."]}}